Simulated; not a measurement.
{"formula": "Au2NbVS4", "space_group": "P-6m2", "property": "surface energy and work function", "of": {"face": "(1 0 -1 1)", "terminations": ["S, with Au at 0.45 Å, S at 0.88 Å and S at 1.46 Å beneath it as cut", "S, with Nb at 0.19 Å beneath it as cut"]}, "method": {"name": "r²SCAN on a slab", "program": "dft", "known_error": "In our r²SCAN tests on four faces of Fe and Ni, work functions were 0.25 to 1.0 eV too low, and Fe's mean surface energy matched measurement; other magnets' are untested."}, "notes": ["The slab was started in the crystal's magnetic order, and no other was tried at the face.", "The surface stress is rough: in our test on one face of a metal, it went from 0.8 to 1.9 N/m with the mesh and the thickness.", "The moments are sizes, for each element's outermost atoms, however deep those lie. Each is within a sphere whose radius is about 0.4 of its atom's shortest bond, so a change in that bond at the face changes the value by that alone.", "The cut breaks 5.8 V–S (2.37 to 2.38 Å), 3.9 Nb–Nb (3.31 to 3.32 Å), 3.9 Nb–S (2.46 Å) and 3.9 V–V (3.31 to 3.32 Å) bonds per nm², for the two new faces together.", "The slab's two sides differ, so its energy and stress are their means, and any pair of numbers is in the order of the terminations.", "The slab is bare and stoichiometric. A learned potential (PET-OMat) chose its cut and starting positions, from which r²SCAN relaxed it, with its middle held. A reconstruction may have been missed, and no other thickness was tried.", "The values leave out spin–orbit coupling.", "The remaining notes are on the crystal's structure and ground state.", "r²SCAN can give a metal moments that are too large, or that the real one lacks, and can choose the wrong order."], "caution": "The crystal's structure or ground state is in some doubt; see the notes after the results.", "values": {"mean_surface_energy_J_per_m2": 1.01, "work_function_eV": [5.65, 4.27], "mean_tensile_surface_stress_averaged_over_directions_N_per_m": 0.7, "outer_atoms_move_out_from_slab_middle_A": [{"S": -0.16}, {"S": 0.37}], "moment_within_spheres_of_topmost_atoms_μB": [{"V": 1.1}, {"V": 1.6}], "their_moment_within_spheres_in_the_crystal_μB": [{"V": 1.03}, {"V": 1.03}]}, "structure": {"cell": {"a": 3.319, "c": 15.202}, "sites": [["Au", "2g", 0, 0, 0.2549], ["Nb", "1c", "1/3", "2/3", 0], ["V", "1f", "2/3", "1/3", 0.5], ["S", "2g", 0, 0, 0.102], ["S", "2g", 0, 0, 0.4072]], "relaxed_in": "r²SCAN", "starting_structure": "a calculated one from the Open Quantum Materials Database", "slab": {"atoms": 64, "thickness_A": 11.3, "surface_cell": {"a": 6.65, "b": 15.56, "gamma": 83.9}}}, "ground_state": {"method": "r²SCAN", "program": "dft", "energy_above_hull_meV_per_atom": 3, "magnetic_order": "antiferromagnetic"}, "notes_on_the_results": {"notes": ["Another cut of this face gives 1.04 J/m², as the mean of its two sides.", "The remaining notes are on the crystal's structure and ground state.", "In its magnetic order, a distortion strains the crystal by up to 0.3% and shifts atoms by up to 0.03 Å, which is averaged out in the structure that is given.", "The ground state's bands, in r²SCAN, touch or overlap only slightly, and that functional can close a real gap.", "The ground state leaves out spin–orbit coupling, which would change its few states at the Fermi level."]}, "run_times": {"this_property": ["The learned potential PET-OMat, first guess at the structure, which DFT may not use (16 atoms): 8 s on 4 vCPUs (AMD EPYC).", "The learned potential PET-OMat, screening and relaxations of candidate slabs, 4 runs: from 63 s (at most 96 atoms, 1 face) to 3.6 min (at most 96 atoms, 9 faces) on 16 vCPUs, summing to 8.5 min.", "r²SCAN relaxation in a fixed cell, 6 runs (spin-polarised, cell with vacuum): from 2.2 min (32 atoms, 44 k-points, 5 steps) to 25 min (64 atoms, 18 k-points, 12 steps) on 16 vCPUs (Intel Xeon), summing to 48 min.", "r²SCAN single point, 8 runs (spin-polarised): from 1.9 min (16 atoms, 816 k-points) to 14 min (64 atoms, 36 k-points, cell with vacuum) on 16 vCPUs (Intel Xeon), summing to 43 min.", "r²SCAN single point with band energies (64 atoms, 36 k-points, bands at 17 k-points, spin-polarised, cell with vacuum): 22 min on 16 vCPUs (Intel Xeon).", "Together these used 33 vCPU-hours.", "These runs were for 5 cuts of its faces together."]}}